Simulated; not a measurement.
{"formula": "TmOCl", "space_group": "R-3m", "property": "band gap", "method": {"name": "HSE06, without phonons or spin–orbit coupling", "program": "our DFT code", "known_error": "In our tests on crystals other than halides to which it gave 4 to 6 eV, HSE06 missed 14 measured band gaps by 0.4 eV on average, nearly always too narrow, and 28 edges of absorption by as much, either way."}, "notes": ["HSE06's band edges were sought on its k-mesh, at points where the ground state's bands lie at or near their edges, and where its own levels pointed to a narrower gap. So a place that symmetry doesn't fix is usually taken from those bands, and is only rough.", "Real 4f levels can lie within the gap, and absorb light below it.", "Coordinates of k are in the reciprocal axes of the conventional cell.", "The remaining notes are on the crystal's structure and ground state.", "Tm is calculated as trivalent, with its 4f electrons held in the core, so their moment and levels are left out. Its PAW file is pslibrary's, regenerated with an added f projector that was set by agreement with VASP.", "Tm's empty 4f level may really lie below the conduction band, and narrow the gap."], "caution": "The crystal's structure or ground state is in some doubt; see the notes after the results.", "values": {"band_gap_eV": 6.0, "gap_type": "indirect", "valence_top_at": "Γ", "conduction_bottom_at": "near k = (0.33, 0.33, 0.5)", "least_direct_gap_eV": 6.46, "least_direct_gap_at": "Γ"}, "structure": {"cell": {"a": 3.699, "c": 27.696}, "sites": [["Tm", "6c", 0, 0, 0.2171], ["O", "6c", 0, 0, 0.1367], ["Cl", "6c", 0, 0, 0.3877]], "relaxed_in": "r²SCAN+rVV10", "starting_structure": "a calculated one from the Materials Project"}, "ground_state": {"method": "r²SCAN+rVV10", "program": "our DFT code", "energy_above_hull_meV_per_atom": 0, "band_gap_eV": 4.97, "magnetic_order_without_4f_moments": "none"}, "notes_on_the_results": {"notes": ["The remaining notes are on the crystal's structure and ground state.", "Learned potentials relaxed some other structures of this formula and put them higher, and DFT didn't calculate them, so one may still be lower."]}, "run_times": {"this_property": ["Our DFT code, HSE06 single point with band energies (6 atoms, 50 k-points, bands at 3 k-points): 13 s on 16 vCPUs (Intel Xeon)."]}}